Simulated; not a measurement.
{"material": "amorphous Ga₇₉Ge₂₁ oxide", "family": "amorphous oxide semiconductors", "design": {"base": "Ga", "second": "Ge", "second_percent": 21, "third": null, "third_percent": 0, "fourth": null, "fourth_percent": 0}, "nominal_atomic_percent": {"Ga": 30.33, "Ge": 8.06, "O": 61.61}, "method": "One cell of this glass, which learned potentials quenched from the melt and DFT then relaxed. One cell's values scatter about the glass's. Springs kept the hot anions from pairing. So fast a quench leaves more disorder than a real glass has, and the composition may really crystallise or unmix. VASP then calculated the cells in r²SCAN+rVV10 at one k-point, without spin. A cell counts as relaxed if no force is over 0.15 eV/Å. A learned potential proposes how the ions follow a strain or a field, and directions in which it slides are pinned. That can leave one cell's modulus a fifth too high. The moduli are Voigt's averages, an upper bound. Neighbours are counted within 1.32 times the cation's usual distance to its three nearest anions, and their means are over the cations. The mean bond length averages each kind of bond's median. The formation energy is from the elements' crystals and molecules, whose runs had their own cutoff and k-meshes, with no correction. The electrons' responses are plain r²SCAN's. The spectrum is of independent electrons on a finer mesh, with the empty bands raised by HSE06's shift. Tauc's line is fitted where α is 30,000 to 200,000 per cm, and no gap is given where it ends well below the cells' lowest transitions. The index is at 633 nm, from ε∞ in a finite field, with that spectrum's dispersion.", "check_against_measurements": {"summary": "Against measurements on dense films and bulk glasses of oxides and oxynitrides, this method's mean error, and its root-mean-square error in a change, were: density 1% low and 5% (45 cases); Young's modulus 18% low and 21% (29 cases); index 1% high and 3% (34 cases); dielectric constant κ 3% low and 37% (76 cases); Tauc gap 13% low and 23% (31 cases, and 1 with no value). Over amorphous materials of all sorts, they were 1% high and 2% for 50 bond lengths, and 1% high and 13% for 53 coordination numbers. No formation energy or thermal conductivity was compared.", "properties": {"density": {"bar": "met", "least_change_taken_as_resolved": "12%"}, "Young's modulus": {"bar": "missed, with an error in a change of 21% (23% among films), against a bar of 11% and 64% for predicting no change", "least_change_taken_as_resolved": "26%"}, "refractive index": {"bar": "missed, with an error in a change of 4.1% among films, against a bar of 3.5% and 19% for predicting no change", "least_change_taken_as_resolved": "7%"}, "dielectric constant κ": {"bar": "missed, with an error in a change of 37% (45% among films), against a bar of 15% and 90% for predicting no change", "least_change_taken_as_resolved": "57%"}, "mean bond length": {"bar": "missed, with an error in a change of 2.7% among films, against a bar of 2% and 22% for predicting no change", "least_change_taken_as_resolved": "4%"}, "mean coordination number": {"bar": "missed, with an error in a change of 13% (15% among films), against a bar of 10% and 69% for predicting no change", "least_change_taken_as_resolved": "17%"}}}, "atoms_in_the_cell": {"Ga": 30, "Ge": 8, "O": 61}, "density_g_per_cm3": 4.999, "youngs_modulus_gpa": 97.303, "mean_coordination": 4.605, "mean_bond_length_angstrom": 1.869, "formation_energy_ev_per_atom": -1.921, "bulk_modulus_gpa": 89.541, "shear_modulus_gpa": 36.889, "failures": [], "structure_from_the_learned_potential": {"cubic_cell_side_angstrom": 10.719, "positions_angstrom": {"Ga": [[1.632, 10.044, 10.576], [0.775, 9.652, 4.549], [1.552, 7.204, 9.5], [5.632, 2.28, 5.787], [1.726, 4.059, 9.141], [2.051, 7.233, 2.26], [5.11, 0.224, 10.682], [0.298, 3.968, 1.669], [6.006, 4.173, 8.402], [7.048, 3.964, 3.26], [0.136, 3.322, 6.873], [6.071, 3.179, 0.779], [7.999, 4.515, 6.089], [3.237, 0.367, 4.699], [4.104, 8.495, 0.579], [10.594, 5.754, 4.668], [4.043, 6.916, 8.367], [7.156, 9.885, 2.085], [7.696, 7.169, 4.131], [8.068, 10.352, 9.621], [3.34, 2.227, 7.586], [10.236, 0.456, 8.098], [2.821, 2.418, 0.541], [5.447, 10.349, 7.681], [6.246, 6.22, 10.298], [0.549, 0.594, 2.18], [2.349, 9.799, 7.568], [6.555, 10.231, 4.904], [8.927, 4.168, 9.438], [6.511, 7.191, 6.934]], "Ge": [[2.956, 5.898, 5.491], [9.089, 8.635, 6.404], [3.651, 4.426, 2.797], [8.953, 7.454, 9.232], [8.652, 5.956, 1.451], [4.41, 8.236, 3.795], [8.719, 1.857, 0.707], [10.027, 8.719, 2.215]], "O": [[2.26, 9.918, 5.761], [2.646, 8.163, 8.293], [9.772, 4.326, 5.676], [8.017, 8.578, 10.136], [5.939, 7.538, 3.604], [3.895, 1.88, 5.397], [7.872, 0.298, 0.791], [5.395, 4.117, 2.393], [8.381, 7.38, 7.513], [1.994, 8.017, 0.394], [10.619, 7.543, 8.939], [5.646, 4.402, 10.193], [3.493, 8.553, 2.322], [4.786, 1.873, 0.608], [6.943, 3.326, 4.997], [1.276, 5.851, 5.851], [8.239, 5.446, 3.21], [4.725, 7.253, 10.149], [3.001, 2.668, 9.39], [9.928, 7.151, 1.245], [3.736, 0.367, 7.728], [8.262, 8.48, 2.657], [7.834, 2.871, 10.241], [0.522, 5.136, 3.05], [7.503, 8.766, 5.518], [1.094, 10.397, 8.791], [10.418, 1.596, 6.749], [0.029, 9.817, 0.964], [5.367, 8.533, 7.43], [5.661, 9.551, 1.073], [0.732, 8.104, 3.226], [1.805, 0.897, 0.816], [9.439, 0.933, 9.754], [10.106, 10.242, 3.336], [6.969, 6.306, 1.217], [4.685, 9.821, 4.549], [6.28, 0.145, 9.235], [6.952, 0.344, 3.424], [3.173, 5.852, 1.915], [5.067, 3.017, 7.404], [3.053, 7.352, 4.45], [10.559, 4.05, 8.619], [7.496, 2.751, 1.938], [2.526, 5.727, 9.101], [9.474, 4.543, 0.763], [8.27, 5.917, 9.746], [4.14, 6.127, 6.707], [10.628, 9.321, 6.141], [8.827, 9.936, 7.819], [3.663, 4.609, 4.529], [7.761, 3.965, 7.821], [3.557, 9.982, 10.312], [7.023, 6.016, 5.609], [5.947, 6.067, 8.35], [2.827, 2.982, 2.336], [1.964, 3.421, 7.206], [6.328, 0.62, 6.344], [1.443, 3.79, 0.282], [9.416, 7.204, 4.971], [10.184, 2.131, 1.738], [1.807, 0.257, 3.56]]}}, "structure_relaxed_by_dft": {"cubic_cell_side_angstrom": 10.662, "positions_angstrom": {"Ga": [[1.575, 9.972, 10.505], [0.731, 9.628, 4.529], [1.538, 7.125, 9.444], [5.664, 2.254, 5.71], [1.783, 4.034, 8.977], [1.919, 7.043, 2.311], [5.011, 0.197, 10.656], [0.522, 3.951, 1.694], [6.005, 4.136, 8.361], [7.031, 4.0, 3.226], [0.191, 3.344, 6.728], [6.023, 3.143, 0.789], [8.003, 4.484, 6.027], [3.234, 0.326, 4.643], [3.979, 8.406, 0.643], [10.576, 5.824, 4.632], [4.058, 6.924, 8.335], [7.084, 9.883, 2.095], [7.643, 7.129, 4.088], [8.018, 10.34, 9.611], [3.364, 2.204, 7.425], [10.16, 0.478, 8.018], [2.791, 2.407, 0.462], [5.421, 10.288, 7.667], [6.173, 6.15, 10.297], [0.535, 0.613, 2.165], [2.314, 9.735, 7.511], [6.502, 10.161, 4.891], [8.948, 4.148, 9.36], [6.464, 7.13, 6.886]], "Ge": [[2.937, 5.806, 5.541], [9.021, 8.581, 6.403], [3.598, 4.394, 2.816], [8.901, 7.44, 9.235], [8.657, 5.866, 1.387], [4.336, 8.121, 3.78], [8.715, 1.915, 0.714], [9.937, 8.697, 2.205]], "O": [[2.25, 9.814, 5.698], [2.609, 8.106, 8.236], [9.76, 4.309, 5.518], [7.942, 8.553, 10.134], [5.866, 7.42, 3.551], [3.914, 1.847, 5.326], [7.853, 0.341, 0.817], [5.312, 3.978, 2.446], [8.317, 7.327, 7.518], [1.937, 7.907, 0.423], [10.557, 7.508, 8.86], [5.543, 4.338, 10.141], [3.35, 8.504, 2.374], [4.689, 1.859, 0.663], [6.972, 3.295, 4.94], [1.246, 5.821, 5.907], [8.308, 5.427, 3.206], [4.699, 7.229, 10.137], [3.009, 2.598, 9.238], [9.852, 7.149, 1.201], [3.71, 0.344, 7.646], [8.173, 8.444, 2.653], [7.799, 2.913, 10.183], [0.691, 5.356, 2.964], [7.415, 8.685, 5.519], [1.054, 10.343, 8.724], [10.407, 1.605, 6.655], [10.65, 9.778, 0.939], [5.323, 8.466, 7.444], [5.563, 9.499, 1.14], [0.664, 8.08, 3.255], [1.801, 0.889, 0.794], [9.41, 0.998, 9.703], [9.998, 10.227, 3.313], [6.919, 6.054, 1.276], [4.661, 9.706, 4.541], [6.217, 0.182, 9.233], [6.872, 0.411, 3.439], [3.273, 5.852, 1.918], [5.087, 3.013, 7.308], [2.989, 7.223, 4.45], [10.554, 4.063, 8.482], [7.487, 2.765, 1.93], [2.581, 5.693, 9.018], [9.576, 4.481, 0.774], [8.278, 5.883, 9.801], [4.19, 6.086, 6.681], [10.529, 9.349, 6.141], [8.727, 9.903, 7.805], [3.585, 4.499, 4.557], [7.777, 3.97, 7.771], [3.49, 9.88, 10.243], [6.988, 5.961, 5.553], [5.971, 6.03, 8.349], [2.542, 3.082, 2.309], [2.026, 3.448, 7.034], [6.329, 0.607, 6.343], [1.486, 3.803, 0.161], [9.361, 7.211, 4.992], [10.185, 2.171, 1.763], [1.768, 0.311, 3.55]]}}, "run_times": ["melt and quench on the learned potential PET-MAD-S 1.6 (with VASP's single points, to correct its pressure), 6 runs (99 atoms): 2,611 to 7,047 s each on 16 vCPUs (AMD EPYC).", "r²SCAN+rVV10 relaxation in VASP, 6 runs (99 atoms): 948 to 2,431 s each on 16 vCPUs (AMD EPYC, Intel Xeon).", "r²SCAN response to a field in VASP, 4 runs (99 atoms): 2,115 to 3,716 s each on 16 vCPUs (AMD EPYC).", "r²SCAN+rVV10 force constants in VASP, 4 runs (99 atoms): 1,141 to 1,632 s each on 16 vCPUs (AMD EPYC).", "r²SCAN+rVV10 elastic constants in VASP, 6 runs (99 atoms): 1,339 to 2,789 s each on 16 vCPUs (AMD EPYC, Intel Xeon).", "HSE06 levels in VASP, 4 runs (99 atoms): 268 to 425 s each on 16 vCPUs (AMD EPYC).", "r²SCAN optical spectrum in VASP, 4 runs (99 atoms): 1,278 to 2,394 s each on 16 vCPUs (AMD EPYC, Intel Xeon)."]}